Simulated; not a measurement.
{"formula": "Sc2Mg2Hf", "space_group": "I4/mmm", "property": "optical response and colour of a metal", "method": {"name": "r²SCAN", "program": "dft", "known_error": "In our tests on 21 metals, its reflectance near 633 nm missed the measured one by 4 percentage points in the median, but by 19 to 28 in copper, TiN and AuAl₂, and in an earlier test by 38 in VN."}, "notes": ["The spectrum is that of independent particles, without local fields or spin–orbit coupling. The free electrons' damping isn't calculated, but taken as 0.1 eV. The transitions between bands are smeared by 0.1 eV, and their lifetimes, which would smooth peaks and dips, are left out.", "A reflectance is a flat surface's at normal incidence, and the colour is that of its mirror reflection in daylight. They and ε are means over polarisations. The film is free-standing and has that mean ε, and the sunlight is AM1.5G. The sphere is far smaller than the wavelength, and a value for a range is a mean over photon energy. The dip is the lowest clear local minimum from 390 to 750 nm, and its place is only rough.", "The lowest plasmon is taken as the first energy at which ε₁ rises through zero with an ε₂ under 2, or under 5 if that zero is sharp. The strongest peak of energy loss can lie far higher. Over 8 eV ε₁ often grazes zero, so the plasmon can be many eV wide, and another zero could have counted. Its energy hasn't been tested against measurement."], "values": {"unscreened_plasma_energy_of_free_electrons_eV": 3.19, "least_unscreened_plasma_energy_over_polarisations_eV": 1.74, "polarisation_of_plasmon_and_onset": "across c", "lowest_plasmon_eV": 13.23, "interband_onset_eV": null, "reflectance_percent": {"450 nm": 49, "550 nm": 64, "633 nm": 62, "650 nm": 62}, "permittivity_at_633_nm": {"ε1": -7.5, "ε2": 21}, "dip_in_reflectance": {"wavelength_nm": 440, "reflectance_percent": 49}, "interband_ε2": {"0.5 eV": 65, "0.75 eV": 42, "1 eV": 42, "1.25 eV": 35, "1.5 eV": 33, "2 eV": 21, "3 eV": 13, "5 eV": 4.1}, "plasmonic_quality_−ε1/ε2_at_633_nm": 0.35, "colour_CIELAB": {"L*": 83, "a*": -4, "b*": 9, "C*": 10}, "sunlight_absorbed_by_an_opaque_piece_percent": 37, "daylight_through_a_10_nm_film_percent": 24, "width_of_hyperbolic_range_eV": 0.0, "absorption_of_a_small_sphere_in_water_um2_per_um3": {"400 to 700 nm": 18, "700 to 1350 nm": 4.4}, "mean_interband_ε2_from_800_to_2500_nm": 41}, "structure": {"cell": {"a": 3.239, "c": 22.07}, "sites": [["Sc", "4e", 0, 0, 0.4017], ["Mg", "4e", 0, 0, 0.2027], ["Hf", "2a", 0, 0, 0]], "relaxed_in": "r²SCAN", "starting_structure": "a calculated one from the Alexandria database"}, "ground_state": {"method": "r²SCAN", "program": "dft", "energy_above_hull_meV_per_atom": 0, "magnetic_order": "none"}, "notes_on_the_results": {"notes": ["The free electrons' plasma energy is 3.19 eV (3.7 across c and 1.7 along c). The plasmon is given for light polarised across c, where the crystal conducts best. With the transitions between bands, the lowest plasmon lies at 13.23 eV, where that polarisation's ε₁ rises through zero and ε₂, with the free electrons' part, is 0.37.", "For light polarised across c, the ε₂ of the transitions between bands is already over 1 at 0.3 eV, the lowest energy that is looked at, so no onset is given. A clear window, in which it stays under 1 just above the plasmon, is looked for only where the plasmon lies under 5 eV.", "At 633 nm, depending on the polarisation, it reflects 59% across c and 67% along c, a contrast of 8 points.", "Between 0.5 and 5 eV, a small sphere of it in water absorbs with its most prominent peak at 2.68 eV, where its cross-section for each volume is 28 μm² per μm³ and ε is −3.8 + 9.4i for the polarisation that absorbs most. By 5 eV that cross-section has risen further, to 123. The sphere's plasmon needs ε₁ near −3.5 and a small ε₂.", "From 0.3 eV, the lowest energy that is looked at, to 1.51 eV, ε₁ is negative for one polarisation and positive for another. But to count as hyperbolic it has to be larger in size than ε₂ in both, and no such range is 0.05 eV wide. Within that stretch it comes nearest at 0.36 eV, where ε is −82 + 135i across c and 42 + 69i along c."]}, "run_times": {"this_property": ["r²SCAN single point with independent-particle optics (5 atoms, 512 k-points, 256-point k-mesh for the optics, 83 bands, k·p interpolation between the k-points): 52 s on 4 vCPUs (AMD EPYC)."]}}